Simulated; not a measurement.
{"title": "O in place of C, by its depth in H-covered 4H-SiC(000-1)", "sort": "surface segregation", "process": "epitaxy on 4H-SiC from the vapour, or its doping, pretreatment or contamination", "equation": "O (deep) + C (shallow) → O (shallow) + C (deep)", "surface": "H-covered 4H-SiC(000-1): the face that ends in C. Each dangling bond bears H.", "series": [{"series": "surface segregation, as the dopant changes (its sublattice: C sites; crystal: 4H-SiC; face: (000-1); cover: H)", "what_changes": "the dopant", "here": "O"}, {"series": "surface segregation, as the face changes (dopant: O; its sublattice: C sites; crystal: 4H-SiC; cover: H)", "what_changes": "the face", "here": "(000-1)"}], "method": {"slab": "The slab has 10 atomic layers, and was built at the bulk's r²SCAN+rVV10 lattice constants. Its lowest two layers are held, as is the underside's ending of H. The top's reconstruction and cover were chosen, and weren't tested against others. The dopant was relaxed from the lattice's sites, and from those with four neighbours in the lattice also with one bond stretched. No other form, such as an interstitial, was searched for. For this record DFT relaxed all but the 36 held atoms of the slab's 144 (Si₆₀C₅₉H₂₄O), in a periodic cell of 10.65 by 10.65 Å at 120° (0.98 nm²) that is 25 Å high. Any DFT that went into making the slab beforehand, as for its lattice constants, was done in our DFT code, another plane-wave PAW code.", "dft": "Plane-wave PAW DFT in VASP 6.6.1, with a cutoff of 500 eV, a 2×2 mesh of k-points shifted from Γ by 0.5 and 0.5 of a step, Gaussian smearing of 0.02 eV and a dipole correction. Each gas is one molecule in a box, at the same cutoff. The PAW datasets are VASP's C_GW_new, H_GW, O_GW_new and Si, whose projectors are applied in real space on slabs. Structures were converged on r²SCAN+rVV10's own forces, to 0.03 eV/Å unless a doubt says otherwise, by our optimiser, in which a learned potential only chooses the next point. Each energy is then a single point from a fresh start, with its total moment held at a whole number. Where a closed shell on a slab had orbitals that polarise easily, or a narrow gap, a start with opposed moments was tried too, and a triplet if that won, if the gap was narrow or, in r²SCAN+rVV10, if one atom had filled and empty levels close together. A molecule with a small gap was tried at other total moments. Other methods began from r²SCAN+rVV10's moments, and on a slab kept an open shell's total. The lowest state is given, and that search can miss a lower one. The values in HSE06-D3(BJ), rev-vdW-DF2 and RPBE are such single points on r²SCAN+rVV10's structures, and not those methods' own minima or saddles. RPBE has no dispersion term, so can put a state that dispersion binds, as it does a large adsorbed molecule, far too high. The values on a finer k-mesh are single points on the same structures. Short launches in RPBE start each run, seed its spins, and print the charges of r²SCAN+rVV10's orbitals, which they then hold still. Their energies and forces, of which VASP can warn, aren't used.", "search": "Each slab was relaxed by DFT from the built lattice, with no search for rebuilt forms, so a lower form may exist."}, "known_errors": ["This sort of step missed our check against measurements. Against 6 measured segregation enthalpies on Si(001) and Ge(001), r²SCAN+rVV10 was off by 0.29 eV on average (53% of their mean size), and too low in 4. On the same structures the error was 0.30 eV (53%) in HSE06-D3(BJ), 0.26 eV (47%) in rev-vdW-DF2, 0.28 eV (51%) in RPBE. Of 9 differences over 0.3 eV between those cases, r²SCAN+rVV10 had the right sign in 8, and was off by 0.39 eV (72%) on average. The references are all one laboratory's, from growth that may not have reached equilibrium, and no compound was checked. These checks, and any counts of repeated searches, are from calculations in our DFT code, another code. On our DFT code's structures for 81 cases, VASP's barriers and energies differed from that code's by a mean 0.016 eV in r²SCAN+rVV10 (1.4% of their mean size), by 0.009 eV or less in HSE06-D3(BJ) and RPBE (under 1%), and by 0.031 eV in rev-vdW-DF2 (3%). In the 38 quickest of 64 cases that were repeated whole, r²SCAN+rVV10's values differed by a median 0.013 eV (1%). But three of those searches ended with another path or site, and had values up to fourfold, or 1.5 eV, apart.", "In our DFT code, a finer k-mesh moved barriers and reaction energies by under 0.01 eV on average (under 1%), and by 0.17 eV at most.", "Segregation energies can depend more on the k-mesh than that average, where the dopant gives a carrier. A dopant can also give its carrier to the surface's own states, and its energy then needn't have levelled off by the deep reference's layer. Those tests were in our DFT code.", "Energies are electronic ones, extrapolated to no smearing, with no zero-point, thermal or entropy terms and no spin–orbit coupling. They hold for this slab and coverage, and the slab's size wasn't varied for this case."], "doubts": ["Some of these results are doubtful; see the notes after them."], "values": [{"quantity": "segregation energy to the top atomic layer, with further reactions", "definition": "The neutral slab's energy with the O atom there, less that with it in the fifth atomic layer, so it's negative where the shallower site is favoured. There is one O atom to 98 Å² of the face, so neither state is the dilute bulk's. The polytype's hexagonal and cubic sites alternate with depth, so a value may include their difference. In a covered site the O atom starts bonded to that site's H. It isn't that of the equation as written, since other bonds have changed too (in the state “O in the top atomic layer”, Si17–H143 formed, and O6–H143 parted).", "eV": {"r²SCAN+rVV10": -1.95, "HSE06-D3(BJ)": -1.96, "rev-vdW-DF2": -1.68, "RPBE": -1.68, "r²SCAN+rVV10 on a finer k-mesh": -1.96}, "agreement": "The slab's 3 methods with dispersion agree on the sign, and span 0.28 eV, or 14% of r²SCAN+rVV10's value. RPBE, without dispersion, has the same sign as r²SCAN+rVV10."}, {"quantity": "segregation energy to the third atomic layer", "definition": "The neutral slab's energy with the O atom there, less that with it in the fifth atomic layer, so it's negative where the shallower site is favoured. There is one O atom to 98 Å² of the face, so neither state is the dilute bulk's. The polytype's hexagonal and cubic sites alternate with depth, so a value may include their difference. In a covered site the O atom starts bonded to that site's H.", "eV": {"r²SCAN+rVV10": 0.11, "HSE06-D3(BJ)": 0.13, "rev-vdW-DF2": 0.28, "RPBE": 0.13, "r²SCAN+rVV10 on a finer k-mesh": 0.11}, "agreement": "The slab's 3 methods with dispersion agree on the sign, and span 0.17 eV, or 155% of r²SCAN+rVV10's value. RPBE, without dispersion, has the same sign as r²SCAN+rVV10."}, {"quantity": "segregation energy to the top atomic layer, with that site's H gone to the gas as ½ H₂", "definition": "The energy of the slab with a bare O atom in its top layer and of half a H₂ molecule, less that of the wholly covered slab with the O atom in the fifth atomic layer.", "eV": {"r²SCAN+rVV10": -1.37, "HSE06-D3(BJ)": -1.29, "rev-vdW-DF2": -1.39, "RPBE": -1.58, "r²SCAN+rVV10 on a finer k-mesh": -1.42}, "agreement": "The slab's 3 methods with dispersion agree on the sign, and span 0.10 eV, or 7% of r²SCAN+rVV10's value. RPBE, without dispersion, has the same sign as r²SCAN+rVV10."}], "notes": ["HSE06-D3(BJ)'s values, and any that build on them, are less sure for the state “O in the top atomic layer, without that site's H”, where r²SCAN+rVV10's gap is under 0.3 eV, since exact exchange on so few k-points can open a false gap.", "HSE06-D3(BJ)'s exact exchange is on VASP's coarser grid (PRECFOCK = Fast). "], "states": {"about": "All of these are r²SCAN+rVV10's, unless a key names another method. An atom's number is its place in the cell, and a bonded neighbour is any atom within about 1.3 times the sum of the covalent radii, which at a saddle can be a mere contact. An atom's moment is that within its Voronoi cell. A slab's gap and edges are those of the whole thin slab at its k-points, surface states and underside included, so they aren't the material's own. Those points omit Γ, so they can overstate even the slab's gap, and serve only to compare states. Where a molecule has no bound empty level, its LUMO is a state of its box. The dipole is the whole cell's, and is positive where its positive end is on top. Bader's charges are left out where their basins were doubtful, and on a slab with covalent bonds between like atoms, where their signs can mislead. Hirshfeld's are on another scale, and are usually several times smaller. ", "each": [{"state": "O in the top atomic layer", "formula": "Si₆₀C₅₉H₂₄O", "forms_relaxed_by_dft": 1, "bonded_neighbours_Å": {"O6": "Si16 1.73, Si20 1.73, Si17 2.05"}, "hirshfeld_charges_e": {"O6": -0.22}, "gap_eV": {"r²SCAN+rVV10": 3.13, "HSE06-D3(BJ)": 3.71}, "band_edges_from_the_vacuum_eV": {"r²SCAN+rVV10": {"highest_filled": -4.42, "lowest_empty": -1.29}, "HSE06-D3(BJ)": {"highest_filled": -4.8, "lowest_empty": -1.09}}, "dipole_e_Å": 0.97, "positions_Å": "O6 3.80 3.08 17.88; Si16 4.48 1.54 17.48; Si17 1.75 3.08 17.97; Si20 4.48 4.61 17.48"}, {"state": "O in the third atomic layer", "formula": "Si₆₀C₅₉H₂₄O", "forms_relaxed_by_dft": 2, "bonded_neighbours_Å": {"O28": "Si16 1.79, Si37 1.87, Si40 1.87"}, "hirshfeld_charges_e": {"O28": -0.19}, "gap_eV": {"r²SCAN+rVV10": 1.15, "HSE06-D3(BJ)": 1.46}, "band_edges_from_the_vacuum_eV": {"r²SCAN+rVV10": {"highest_filled": -1.87, "lowest_empty": -0.72}, "HSE06-D3(BJ)": {"highest_filled": -1.96, "lowest_empty": -0.5}}, "dipole_e_Å": 1.28, "positions_Å": "Si16 4.47 1.47 17.54; O28 4.60 1.26 15.78; Si37 3.54 -0.10 15.03; Si40 6.30 1.50 15.03"}, {"state": "O in the fifth atomic layer", "formula": "Si₆₀C₅₉H₂₄O", "forms_relaxed_by_dft": 2, "bonded_neighbours_Å": {"O54": "Si42 1.79, Si68 1.83, Si63 1.83"}, "hirshfeld_charges_e": {"O54": -0.21}, "gap_eV": {"r²SCAN+rVV10": 0.93, "HSE06-D3(BJ)": 1.26}, "band_edges_from_the_vacuum_eV": {"r²SCAN+rVV10": {"highest_filled": -1.89, "lowest_empty": -0.95}, "HSE06-D3(BJ)": {"highest_filled": -1.98, "lowest_empty": -0.72}}, "dipole_e_Å": 1.17, "positions_Å": "Si42 3.44 3.08 15.11; O54 3.01 3.08 13.38; Si63 2.59 1.51 12.53; Si68 2.58 4.65 12.53"}, {"state": "O in the top atomic layer, without that site's H", "formula": "Si₆₀C₅₉H₂₃O", "forms_relaxed_by_dft": 1, "bonded_neighbours_Å": {"O6": "Si20 1.85, Si17 1.86, Si16 1.86"}, "hirshfeld_charges_e": {"O6": -0.22}, "moments_muB": {"cell": 1.0}, "gap_eV": {"r²SCAN+rVV10": 0.0, "HSE06-D3(BJ)": 0.07}, "dipole_e_Å": 1.27, "positions_Å": "O6 3.55 3.08 17.99; Si16 4.45 1.52 17.51; Si17 1.75 3.08 17.52; Si20 4.45 4.63 17.52"}, {"state": "H₂ in the gas", "formula": "H₂", "bonded_neighbours_Å": {"H1": "H2 0.74"}, "hirshfeld_charges_e": {"H1": 0.0}, "homo_lumo_gap_eV": {"r²SCAN+rVV10": 10.86, "HSE06-D3(BJ)": 11.46}}]}, "notes_on_the_results": {"doubts": ["As DFT relaxed the state “O in the top atomic layer”, Si17–H143 formed, and O6–H143 parted.", "As DFT relaxed the state “O in the third atomic layer”, O28–Si42 parted.", "As DFT relaxed the state “O in the fifth atomic layer”, O54–Si66 parted.", "The slab is bonded otherwise in the state “O in the top atomic layer” than in “O in the fifth atomic layer” (Si17–H143 and C54–Si66 formed, and O6–H143 parted), so the energy between them includes that rebuilding.", "The slab is bonded otherwise in the state “O in the third atomic layer” than in “O in the fifth atomic layer” (Si42–Si68 and C54–Si66 formed, and O28–Si42 parted), so the energy between them includes that rebuilding.", "In the state “O in the top atomic layer, without that site's H” the slab has no gap over its k-points, as where a carrier spreads through it, so its total moment is only the one that was imposed. "]}, "run_times": ["r²SCAN+rVV10 relaxation in VASP, with the learned potential PET-MAD choosing the steps, 6 runs (143 to 144 atoms): 766 to 4,442 s each on 32 vCPUs (AMD EPYC).", "r²SCAN+rVV10 single point in VASP, after a rough start in RPBE, 10 runs (143 to 144 atoms): 392 to 2,189 s each on 32 vCPUs (AMD EPYC, Intel Xeon).", "r²SCAN+rVV10 relaxation of a molecule in VASP, with the learned potential PET-MAD choosing the steps (2 atoms): 67 s on 8 vCPUs (AMD EPYC).", "r²SCAN+rVV10 single point of a molecule in VASP, after a rough start in RPBE, 2 runs (2 atoms): 39 to 107 s each on 8 vCPUs (AMD EPYC, Intel Xeon).", "rev-vdW-DF2 single point in VASP, after a rough start in RPBE, 3 runs (144 atoms): 282 to 1,512 s each on 16 vCPUs (AMD EPYC).", "RPBE single point in VASP, after a rough start in RPBE, 3 runs (144 atoms): 245 to 904 s each on 16 vCPUs (AMD EPYC).", "HSE06-D3(BJ) single point in VASP, after a rough start in RPBE, 4 runs (143 to 144 atoms): 2,011 to 5,220 s each on 32 vCPUs (AMD EPYC, Intel Xeon).", "rev-vdW-DF2 single point in VASP, after a rough start in RPBE (143 atoms): 522 s on 32 vCPUs (AMD EPYC).", "RPBE single point in VASP, after a rough start in RPBE (143 atoms): 329 s on 32 vCPUs (Intel Xeon).", "rev-vdW-DF2 single point of a molecule in VASP, after a rough start in RPBE (2 atoms): 34 s on 8 vCPUs (AMD EPYC).", "RPBE single point of a molecule in VASP, after a rough start in RPBE (2 atoms): 19 s on 8 vCPUs (AMD EPYC).", "HSE06-D3(BJ) single point of a molecule in VASP, after a rough start in RPBE (2 atoms): 26 s on 8 vCPUs (AMD EPYC)."]}